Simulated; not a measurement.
{"formula": "Mg3HgTe4", "space_group": "P-43m", "property": "surface energy and band edges", "of": {"face": "(1 1 0)", "terminations": ["Mg2Te2, with MgHgTe2 at 2.28 Å beneath it as cut", "MgHgTe2, with Mg2Te2 at 2.28 Å beneath it as cut"]}, "method": {"name": "r²SCAN+rVV10 on a slab, with HSE06 for the band edges that are marked so", "program": "dft", "known_error": "In our tests on ten faces, ionisation energies were on average 0.4 eV off in HSE06 and 0.8 in r²SCAN, and up to 1.1 and 1.7 too low (MgO), and seven faces' affinities 0.3 and 0.4 eV off on average, and up to 0.9 and 1.2; the surface energy is untested."}, "notes": ["Those differ slightly, which adds to the error of any difference between the runs, and can by itself fail a check.", "The cut breaks 5.1 Mg–Te (2.78 Å) and 1.7 Hg–Te (2.84 Å) bonds per nm², for the two new faces together.", "The slab's two sides differ, so its energy and stress are their means, and any pair of numbers is in the order of the terminations.", "The slab is bare and stoichiometric. A learned potential (PET-OMat) chose its cut and starting positions, from which r²SCAN+rVV10 relaxed it, with its middle held. A reconstruction may have been missed.", "The remaining notes are on the crystal's structure and ground state.", "The gap in r²SCAN+rVV10 is typically 20 to 30% too narrow, by our tests.", "With spin–orbit coupling a gap in r²SCAN+rVV10 is usually too narrow, so it needn't be nearer the real one than the gap without."], "values": {"mean_surface_energy_J_per_m2": 0.41, "ionisation_energy_eV": [5.78, 5.99], "electron_affinity_eV": [4.22, 4.42], "ionisation_energy_hse06_eV": [6.01, 6.2], "electron_affinity_hse06_eV": [4.03, 4.22], "mean_tensile_surface_stress_averaged_over_directions_N_per_m": 0.2, "outer_atoms_move_out_from_slab_middle_A": [{"Te": 0.23, "Mg": -0.54}, {"Mg": -0.57, "Te": 0.2, "Hg": -0.62}]}, "structure": {"cell": {"a": 6.459}, "sites": [["Mg", "3c", 0, 0.5, 0.5], ["Hg", "1a", 0, 0, 0], ["Te", "4e", 0.2538, 0.2538, 0.2538]], "relaxed_in": "r²SCAN+rVV10", "starting_structure": "a calculated one, made by putting other elements into a structure from the Materials Project or the Crystallography Open Database and relaxing it with the learned potential PET-OMat", "slab": {"atoms": 40, "thickness_A": 22.8, "surface_cell": {"a": 6.46, "b": 9.13, "gamma": 90.0}}}, "ground_state": {"method": "r²SCAN+rVV10", "program": "dft", "energy_above_hull_meV_per_atom": 10, "magnetic_order": "none"}, "notes_on_the_results": {"notes": ["The values leave out spin–orbit coupling, which takes the crystal's gap from 1.56 to 1.32 eV, and can move both band edges."]}, "run_times": {"this_property": ["The learned potential PET-OMat, first guess at the structure, which DFT may not use (8 atoms): 8 s on 4 vCPUs (Intel Xeon).", "The learned potential PET-OMat, screening and relaxations of candidate slabs, 3 runs (at most 128 atoms): from 75 s (1 face) to 3.3 min (9 faces) on 16 vCPUs (AMD EPYC), summing to 6.2 min.", "r²SCAN+rVV10 single point, 11 runs: from 11 s (24 atoms, 16 k-points, cell with vacuum) to 1.8 min (48 atoms, 36 k-points, cell with vacuum) on 16 vCPUs (AMD EPYC), summing to 7.0 min.", "r²SCAN+rVV10 single point, 7 runs: from 7 s (8 atoms, 4×4×4 k-mesh) to 28 s (24 atoms, 4 k-points, cell with vacuum) on 4 vCPUs (AMD EPYC), summing to 1.8 min.", "r²SCAN+rVV10 relaxation in a fixed cell, 5 runs (cell with vacuum): from 22 s (24 atoms, 9 k-points, 8 steps) to 85 s (48 atoms, 6 k-points, 7 steps) on 16 vCPUs (AMD EPYC), summing to 4.1 min.", "r²SCAN+rVV10 relaxation in a fixed cell (16 atoms, 9 k-points, cell with vacuum, 8 steps): 20 s on 4 vCPUs (AMD EPYC 9R45).", "r²SCAN+rVV10 single point with band energies, 3 runs (cell with vacuum): from 26 s (24 atoms, 16 k-points, bands at 11 k-points) to 1.7 min (48 atoms, 8 k-points, bands at 17 k-points) on 16 vCPUs (AMD EPYC), summing to 3.3 min.", "r²SCAN+rVV10 single point with band energies (8 atoms, 32 k-points, bands at 1 k-point): 7 s on 4 vCPUs (AMD EPYC).", "HSE06 single point (8 atoms, 32 k-points): 8 s on 16 vCPUs (AMD EPYC).", "HSE06 single point, 4 runs (cell with vacuum): from 84 s (16 atoms, 4 k-points) to 20 min (32 atoms, 4 k-points) on 16 vCPUs (AMD EPYC), summing to 34 min.", "r²SCAN+rVV10 relaxation in a fixed cell, 2 runs (4 k-points, cell with vacuum): 5.9 min (32 atoms, 10 steps) and 7.7 min (48 atoms, 7 steps) on 16 vCPUs (AMD EPYC).", "r²SCAN+rVV10 single point, 3 runs (cell with vacuum): from 36 s (32 atoms, 4 k-points) to 1.8 min (48 atoms, 9 k-points) on 16 vCPUs (AMD EPYC), summing to 3.2 min.", "r²SCAN+rVV10 single point with band energies (48 atoms, 9 k-points, bands at 12 k-points, cell with vacuum): 5.2 min on 16 vCPUs (AMD EPYC).", "Together these used 21 vCPU-hours.", "These runs were for 4 cuts of its faces together."]}}